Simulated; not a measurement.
{"formula": "KCoF3", "space_group": "Pm-3m", "property": "electronic permittivity and Born charges", "method": {"name": "HSE06 perturbation theory, with the ions held, on the structure from r²SCAN+U (U = 2.3 eV on Co), in its magnetic order and averaged over that order's domains", "program": "dft", "known_error": "In our tests of HSE06 on 15 magnetic insulators, beside four in which it gave no value or didn't finish, the electronic permittivity was typically 6% from the measured one, and no crystal's mean error was much over 10%, except in two compounds of Eu, whose values were 20 and 51% too high."}, "notes": ["The indices and the reflectance, at normal incidence, hold well below the gap and above the vibrations, and the polarisability is by Clausius and Mossotti's relation.", "Tensors have x along a and y in the plane of a and b, and a Born tensor is that of the atom at its site's listed position, with a row for each direction of the field.", "The structure's stability wasn't tested in HSE06.", "The remaining notes are on the crystal's structure and ground state.", "In our tests on five chlorides and bromides, the gap in r²SCAN with a U was up to 1.5 eV too narrow. We have tested no fluoride, whose gap may be several eV too narrow.", "r²SCAN+U can choose the wrong magnetic order, or give one to a crystal that really has none."], "values": {"electronic_permittivity": 2.26, "refractive_index": 1.5, "principal_refractive_indices": [1.502, 1.502, 1.502], "birefringence": 0.0, "reflectance_below_the_gap": 0.04, "electronic_polarisability_Å3_per_formula_unit": 4.73, "electronic_permittivity_tensor": [[2.26, 0, 0], [0, 2.26, 0], [0, 0, 2.26]], "born_charges_e": [{"site": "K", "mean": 1.2}, {"site": "Co", "mean": 2.25}, {"site": "F", "mean": -1.15, "tensor": [[-1.77, 0, 0], [0, -0.84, 0], [0, 0, -0.84]]}]}, "measured": ["The measured electronic permittivity is 2.18, at room temperature, by infrared reflectivity, on a single crystal (Dubrovin, thesis, 2021).", "The measured refractive index is 1.468, on a powder (Swanson et al., NBS Monograph 25, Section 6, 1968).", "An index that is measured with visible or near-infrared light lies above its long-wavelength limit, and the more so the nearer the light is to the gap.", "Measured: electronic permittivity 2.25 (cubic perovskite)."], "structure": {"cell": {"a": 4.064}, "sites": [["K", "1a", 0, 0, 0], ["Co", "1b", 0.5, 0.5, 0.5], ["F", "3c", 0, 0.5, 0.5]], "relaxed_in": "r²SCAN+U (U = 2.3 eV on Co)", "starting_structure": "a measured one from the Crystallography Open Database"}, "ground_state": {"method": "r²SCAN+U", "program": "dft", "energy_above_hull_meV_per_atom": 0, "magnetic_order": "antiferromagnetic"}, "run_times": {"this_property": ["HSE06 single point (10 atoms, 16 k-points, spin-polarised): 19 s on 16 vCPUs (AMD EPYC).", "HSE06 DFPT permittivity and Born charges with their ground state (10 atoms, 16 k-points, further k-points of its own for the field's response, spin-polarised): 55 s on 16 vCPUs (AMD EPYC).", "Together these used 20 vCPU-minutes."]}}